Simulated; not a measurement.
{"formula": "C17H12ClNO", "space_group": "P-1", "property": "refractive index and optical absorption", "method": {"name": "r²SCAN+rVV10 by independent particles, moved to HSE06's gap, without excitons, local fields, phonons or spin–orbit coupling", "program": "dft", "known_error": "In our tests on three crystals of molecules or rare-gas atoms the refractive index was 6 to 9% too high, partly because their relaxed cells are denser than the measured ones."}, "notes": ["Local fields, which are strong in a molecule or a molecular ion, would lower the index most along its bonds, and can halve the birefringence, though they hardly changed a carbonate's.", "The onsets rest on HSE06's gap, which is too narrow in such crystals, and leave out excitons, which lower a real edge and so take back much of that error, or reverse it. In our two tests, that gap lay 0.3 and 0.4 eV above the measured edge of absorption.", "Coordinates of k are in the reciprocal axes of the conventional cell.", "The remaining notes are on the crystal's structure and ground state.", "In a crystal of molecules, the gap in r²SCAN+rVV10 was typically 35 to 45% narrower than by G₀W₀ in our tests."], "values": {"refractive_index_at_long_wavelengths": 1.88, "electronic_permittivity": 3.55, "refractive_index_at_589_nm": 1.97, "refractive_index_at_589_nm_by_polarisation": {"at 24° from b": 1.59, "at 38° from c": 2.09, "at 49° from a": 2.19}, "birefringence_at_long_wavelengths": 0.5, "birefringence_at_589_nm": 0.598, "abbe_number": 12, "onset_of_direct_absorption_at_1_per_μm_eV": 3.38, "onset_above_band_gap_eV": 0.06, "onset_of_direct_absorption_at_10_per_μm_eV": 3.48, "direct_absorption_at_589_nm_per_μm": 0, "efficiency_of_an_ideal_solar_cell_0.5_μm_thick_by_direct_absorption_percent": 1.8}, "structure": {"cell": {"a": 7.114, "b": 8.694, "c": 10.382, "alpha": 93.39, "beta": 95.69, "gamma": 88.73}, "sites": [["C", "2i", 0.0132, 0.2532, 0.0617], ["C", "2i", 0.0336, 0.7374, 0.0731], ["C", "2i", 0.0688, 0.3277, 0.3431], ["C", "2i", 0.0811, 0.3443, 0.857], ["C", "2i", 0.108, 0.3267, 0.4767], ["C", "2i", 0.1697, 0.3269, 0.1221], ["C", "2i", 0.2056, 0.8122, 0.1356], ["C", "2i", 0.2147, 0.8747, 0.2635], ["C", "2i", 0.2163, 0.3287, 0.2632], ["C", "2i", 0.2462, 0.418, 0.9174], ["C", "2i", 0.294, 0.3278, 0.5328], ["C", "2i", 0.3641, 0.822, 0.0673], ["C", "2i", 0.3769, 0.9451, 0.3217], ["C", "2i", 0.4029, 0.3309, 0.3199], ["C", "2i", 0.4405, 0.3294, 0.4536], ["C", "2i", 0.4673, 0.0485, 0.7486], ["C", "2i", 0.4721, 0.109, 0.8754], ["H", "2i", -0.0084, 0.3291, 0.5368], ["H", "2i", 0.0468, 0.3596, 0.7547], ["H", "2i", 0.0765, 0.6667, 0.6995], ["H", "2i", 0.0714, 0.8132, 0.8817], ["H", "2i", 0.0917, 0.8724, 0.3171], ["H", "2i", 0.3253, 0.3313, 0.6373], ["H", "2i", 0.3492, 0.1024, 0.9283], ["H", "2i", 0.3617, 0.7711, 0.9692], ["H", "2i", 0.3806, 0.9963, 0.4194], ["H", "2i", 0.4058, 0.4544, 0.0914], ["H", "2i", 0.4143, 0.6694, 0.5034], ["H", "2i", 0.4809, 0.6671, 0.7398], ["O", "2i", 0.3556, 0.4939, 0.8595], ["N", "2i", 0.2825, 0.4033, 0.0497], ["Cl", "2i", 0.2603, 0.9637, 0.6773]], "relaxed_in": "r²SCAN+rVV10", "starting_structure": "a measured one from the Crystallography Open Database"}, "ground_state": {"method": "r²SCAN+rVV10", "program": "dft", "energy_above_hull_meV_per_atom": 215, "magnetic_order": "none"}, "notes_on_the_results": {"notes": ["Every transition is moved up by 0.68 eV, which makes the least direct gap 3.36 eV, as in HSE06. The band gap in HSE06 is 3.32 eV, and without phonons nothing is absorbed between the two.", "The transition across r²SCAN+rVV10's least direct gap, at a point near k = (−0.28, 0.2, 0.08), is weak: its Kane energy 2|p|²/m is 0.03 eV, as a mean over polarisations. The first transition at that point whose mean Kane energy is 1 eV or more lies 0.73 eV higher.", "Some polarisation reaches 1 per μm at 3.36 eV, and at 4.20 eV all of them do, a spread of 0.84 eV. The first polarisation lies at 16° from c and the last at 31° from b, 65° apart. In between, the strongest absorption falls back to 0.20 per μm, at 4.00 eV.", "Up to 10 eV, the mean ε₂, smoothed by 0.1 eV, has peaks of 2.7 at 3.6 eV, 3.6 at 4.4 eV, 4.8 at 5.8 eV and 1.0 at 8.2 eV.", "The remaining notes are on the crystal's structure and ground state.", "Its volume ends 7% smaller than in the measured structure from which it began. The calculation leaves out thermal and zero-point expansion."]}, "run_times": {"this_property": ["HSE06 single point with band energies (64 atoms, 18 k-points, bands at 8 k-points): 53 s on 32 vCPUs (Intel Xeon).", "r²SCAN+rVV10 single point with independent-particle optics (64 atoms, 36 k-points, 253 bands, k·p interpolation between the k-points): 67 s on 16 vCPUs (Intel Xeon).", "r²SCAN+rVV10 single point with independent-particle optics (64 atoms, 36 k-points, 1 k-point for the optics, 90 empty bands): 46 s on 16 vCPUs (Intel Xeon).", "Together these used 58 vCPU-minutes."]}}